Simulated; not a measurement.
{"material": "amorphous Al₅₃B₂₆Na₁₂Si₉ oxide", "family": "silicate glasses and oxynitrides", "design": {"base": "Al", "second": "Si", "second_percent": 9, "third": "B", "third_percent": 26, "fourth": "Na", "fourth_percent": 12, "nitrogen": 0}, "nominal_atomic_percent": {"Al": 21.86, "B": 10.72, "Na": 4.95, "O": 58.76, "Si": 3.71}, "method": "One cell of this glass, which learned potentials quenched from the melt and DFT then relaxed. One cell's values scatter about the glass's. Springs kept the hot anions from pairing. So fast a quench leaves more disorder than a real glass has, and the composition may really crystallise or unmix. VASP then calculated the cells in r²SCAN+rVV10 at one k-point, without spin. A cell counts as relaxed if no force is over 0.15 eV/Å. A learned potential proposes how the ions follow a strain or a field, and directions in which it slides are pinned. That can leave one cell's modulus a fifth too high. The moduli are Voigt's averages, an upper bound. Neighbours are counted within 1.32 times the cation's usual distance to its three nearest anions, and their means are over the cations. The mean bond length averages each kind of bond's median. The formation energy is from the elements' crystals and molecules, whose runs had their own cutoff and k-meshes, with no correction. The electrons' responses are plain r²SCAN's. The spectrum is of independent electrons on a finer mesh, with the empty bands raised by HSE06's shift. Tauc's line is fitted where α is 30,000 to 200,000 per cm, and no gap is given where it ends well below the cells' lowest transitions. The index is at 633 nm, from ε∞ in a finite field, with that spectrum's dispersion.", "check_against_measurements": {"summary": "Against measurements on dense films and bulk glasses of oxides and oxynitrides, this method's mean error, and its root-mean-square error in a change, were: density 1% low and 5% (45 cases); Young's modulus 18% low and 21% (29 cases); index 1% high and 3% (34 cases); dielectric constant κ 3% low and 37% (76 cases); Tauc gap 13% low and 23% (31 cases, and 1 with no value). Over amorphous materials of all sorts, they were 1% high and 2% for 50 bond lengths, and 1% high and 13% for 53 coordination numbers. No formation energy or thermal conductivity was compared.", "properties": {"density": {"bar": "met", "least_change_taken_as_resolved": "12%"}, "Young's modulus": {"bar": "missed, with an error in a change of 21% (23% among films), against a bar of 11% and 64% for predicting no change", "least_change_taken_as_resolved": "26%"}, "refractive index": {"bar": "missed, with an error in a change of 4.1% among films, against a bar of 3.5% and 19% for predicting no change", "least_change_taken_as_resolved": "7%"}, "dielectric constant κ": {"bar": "missed, with an error in a change of 37% (45% among films), against a bar of 15% and 90% for predicting no change", "least_change_taken_as_resolved": "57%"}, "Tauc gap": {"bar": "missed, with an error in a change of 23%, against a bar of 9% and 39% for predicting no change", "least_change_taken_as_resolved": "26%"}, "mean bond length": {"bar": "missed, with an error in a change of 2.7% among films, against a bar of 2% and 22% for predicting no change", "least_change_taken_as_resolved": "4%"}, "mean coordination number": {"bar": "missed, with an error in a change of 13% (15% among films), against a bar of 10% and 69% for predicting no change", "least_change_taken_as_resolved": "17%"}}}, "atoms_in_the_cell": {"Al": 22, "B": 11, "Na": 5, "O": 60, "Si": 4}, "density_g_per_cm3": 2.635, "youngs_modulus_gpa": 86.265, "mean_coordination": 4.167, "mean_bond_length_angstrom": 1.806, "formation_energy_ev_per_atom": -2.93, "static_dielectric_constant": 6.488, "refractive_index": 1.573, "tauc_gap_ev": 6.33, "bulk_modulus_gpa": 60.275, "shear_modulus_gpa": 34.192, "electronic_dielectric_constant": 2.441, "hse06_gap_between_levels_at_gamma_ev": 5.876, "failures": [], "structure_from_the_learned_potential": {"cubic_cell_side_angstrom": 10.651, "positions_angstrom": {"Al": [[0.015, 7.367, 1.435], [6.503, 8.217, 8.236], [7.845, 0.28, 7.92], [0.338, 9.643, 3.801], [2.429, 0.08, 2.122], [4.864, 7.23, 5.451], [1.304, 7.523, 9.126], [9.409, 7.319, 8.965], [7.033, 6.047, 6.591], [0.41, 4.792, 9.036], [4.79, 10.52, 7.13], [2.828, 5.583, 7.137], [1.741, 7.141, 4.988], [6.593, 2.954, 6.681], [5.905, 4.586, 3.861], [8.081, 10.533, 2.977], [8.094, 3.119, 2.238], [5.281, 7.034, 0.321], [0.296, 2.251, 3.557], [8.774, 0.806, 5.449], [3.146, 5.644, 2.294], [10.256, 9.039, 6.576]], "B": [[0.802, 0.869, 6.068], [1.285, 3.937, 1.034], [9.495, 6.852, 5.396], [2.696, 7.881, 1.391], [1.466, 4.843, 4.629], [0.92, 1.698, 0.784], [3.907, 8.863, 9.198], [5.365, 5.695, 8.822], [7.024, 8.047, 2.342], [6.549, 2.037, 3.91], [4.659, 2.457, 8.034]], "Na": [[7.329, 9.584, 0.163], [9.809, 4.005, 6.203], [7.73, 4.353, 9.312], [1.968, 0.344, 9.246], [4.647, 3.522, 0.81]], "O": [[8.421, 2.948, 0.514], [2.518, 4.287, 1.39], [9.393, 5.842, 4.474], [2.928, 3.899, 6.584], [3.171, 6.992, 6.066], [6.622, 6.214, 8.418], [3.39, 2.443, 8.626], [9.559, 5.597, 8.719], [7.633, 7.319, 3.345], [2.155, 5.78, 3.812], [1.111, 5.531, 5.79], [5.26, 5.478, 10.192], [4.552, 8.088, 3.969], [10.432, 8.733, 2.429], [1.027, 0.586, 3.178], [7.587, 4.38, 6.671], [1.677, 5.934, 8.492], [5.154, 8.277, 9.585], [6.35, 10.031, 7.835], [7.544, 4.72, 2.932], [10.627, 7.526, 10.323], [4.371, 5.677, 7.955], [1.729, 6.926, 1.605], [4.05, 9.838, 5.758], [2.146, 1.133, 0.729], [3.733, 10.644, 3.25], [3.84, 10.022, 8.526], [0.768, 10.167, 5.848], [1.817, 1.362, 6.836], [6.065, 7.738, 6.606], [2.78, 8.226, 9.546], [2.523, 9.191, 1.321], [8.972, 10.176, 6.801], [0.114, 8.229, 8.007], [9.317, 10.263, 4.196], [3.905, 7.161, 1.389], [7.81, 1.661, 6.765], [0.812, 3.339, 8.138], [10.577, 1.321, 10.582], [5.736, 3.221, 8.326], [5.846, 5.749, 5.176], [9.547, 6.077, 1.842], [1.136, 3.616, 4.26], [6.49, 2.399, 2.598], [10.451, 1.648, 5.513], [8.249, 0.825, 9.505], [8.634, 7.013, 6.404], [6.709, 7.448, 1.16], [9.243, 2.534, 3.38], [6.918, 9.381, 2.456], [8.059, 8.381, 9.022], [8.554, 0.528, 1.436], [0.718, 2.752, 1.7], [4.932, 1.614, 6.962], [2.053, 8.756, 4.177], [7.235, 0.897, 4.28], [10.564, 7.797, 5.274], [6.114, 2.987, 4.83], [0.549, 4.415, 0.052], [4.665, 4.901, 2.748]], "Si": [[2.198, 2.824, 7.499], [8.932, 1.439, 0.168], [3.656, 9.401, 4.267], [8.557, 6.018, 3.074]]}}, "structure_relaxed_by_dft": {"cubic_cell_side_angstrom": 10.619, "positions_angstrom": {"Al": [[0.013, 7.332, 1.428], [6.482, 8.2, 8.222], [7.828, 0.278, 7.882], [0.342, 9.617, 3.785], [2.443, 0.114, 2.117], [4.855, 7.218, 5.437], [1.304, 7.495, 9.104], [9.376, 7.297, 8.935], [7.012, 6.034, 6.576], [0.4, 4.766, 8.99], [4.765, 10.525, 7.125], [2.802, 5.561, 7.092], [1.743, 7.144, 4.968], [6.559, 2.937, 6.655], [5.88, 4.573, 3.851], [8.044, 10.482, 2.968], [8.055, 3.092, 2.235], [5.272, 6.998, 0.323], [0.284, 2.244, 3.555], [8.75, 0.817, 5.416], [3.135, 5.651, 2.284], [10.222, 8.996, 6.547]], "B": [[0.816, 0.848, 6.046], [1.268, 3.933, 1.039], [9.48, 6.812, 5.376], [2.703, 7.887, 1.38], [1.464, 4.833, 4.62], [0.917, 1.703, 0.788], [3.901, 8.862, 9.194], [5.329, 5.655, 8.783], [7.007, 7.999, 2.338], [6.497, 2.002, 3.895], [4.656, 2.489, 8.044]], "Na": [[7.276, 9.555, 0.161], [9.783, 3.979, 6.174], [7.705, 4.313, 9.282], [1.906, 0.32, 9.232], [4.595, 3.52, 0.791]], "O": [[8.401, 2.933, 0.518], [2.498, 4.279, 1.413], [9.378, 5.79, 4.465], [2.917, 3.875, 6.527], [3.167, 6.994, 6.05], [6.593, 6.191, 8.405], [3.377, 2.473, 8.616], [9.519, 5.575, 8.69], [7.63, 7.286, 3.349], [2.149, 5.782, 3.799], [1.125, 5.527, 5.792], [5.19, 5.449, 10.157], [4.57, 8.094, 3.965], [10.392, 8.679, 2.44], [1.029, 0.591, 3.167], [7.55, 4.366, 6.634], [1.68, 5.906, 8.468], [5.149, 8.26, 9.571], [6.327, 10.012, 7.802], [7.513, 4.688, 2.932], [10.589, 7.505, 10.292], [4.355, 5.621, 7.891], [1.735, 6.922, 1.58], [4.02, 9.846, 5.759], [2.164, 1.174, 0.732], [3.752, 0.029, 3.241], [3.839, 10.038, 8.54], [0.772, 10.113, 5.814], [1.836, 1.332, 6.822], [6.049, 7.719, 6.593], [2.77, 8.217, 9.523], [2.538, 9.2, 1.314], [8.961, 10.151, 6.774], [0.121, 8.188, 7.973], [9.289, 10.23, 4.177], [3.914, 7.167, 1.4], [7.788, 1.659, 6.729], [0.794, 3.317, 8.085], [10.554, 1.302, 10.545], [5.746, 3.235, 8.344], [5.826, 5.739, 5.156], [9.539, 6.022, 1.838], [1.111, 3.614, 4.25], [6.453, 2.36, 2.575], [10.439, 1.641, 5.493], [8.211, 0.825, 9.468], [8.612, 6.997, 6.375], [6.713, 7.37, 1.16], [9.185, 2.497, 3.399], [6.88, 9.334, 2.44], [8.038, 8.372, 8.998], [8.531, 0.503, 1.428], [0.682, 2.748, 1.711], [4.937, 1.654, 6.954], [2.067, 8.747, 4.145], [7.183, 0.863, 4.272], [10.548, 7.762, 5.241], [6.072, 2.974, 4.806], [0.556, 4.385, 0.029], [4.658, 4.9, 2.72]], "Si": [[2.194, 2.809, 7.464], [8.908, 1.421, 0.163], [3.662, 9.403, 4.259], [8.54, 5.974, 3.067]]}}, "run_times": ["melt and quench on the learned potential PET-MAD-S 1.6 (with VASP's single points, to correct its pressure), 6 runs (97 to 102 atoms): 5,121 to 8,790 s each on 4 vCPUs (AMD EPYC).", "r²SCAN+rVV10 relaxation in VASP, 6 runs (97 to 102 atoms): 332 to 1,065 s each on 16 vCPUs (AMD EPYC, Intel Xeon).", "r²SCAN response to a field in VASP, 4 runs (97 to 102 atoms): 527 to 1,454 s each on 16 vCPUs (AMD EPYC, Intel Xeon).", "r²SCAN+rVV10 force constants in VASP, 4 runs (97 to 102 atoms): 799 to 1,468 s each on 16 vCPUs (AMD EPYC).", "r²SCAN+rVV10 elastic constants in VASP, 6 runs (97 to 102 atoms): 1,076 to 2,509 s each on 16 vCPUs (AMD EPYC, Intel Xeon).", "HSE06 levels in VASP, 4 runs (97 to 102 atoms): 78 to 185 s each on 16 vCPUs (Intel Xeon).", "r²SCAN optical spectrum in VASP, 4 runs (97 to 102 atoms): 510 to 1,225 s each on 16 vCPUs (AMD EPYC, Intel Xeon)."]}